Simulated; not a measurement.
{"formula": "NaEuGeO4", "space_group": "Pnma", "property": "relaxed structure and formation energy", "method": {"name": "r²SCAN", "program": "dft", "known_error": "On oxides and halides in our tests, it missed measured formation enthalpies by 0.07 eV per atom and volumes by 1% on average. Its competing phases and elements may have used any of our builds. Put on one zero, their energies agreed within 0.13 meV per atom in nine of ten, but about one magnetic run in fifty ended in another state."}, "notes": ["A learned potential took the relaxation's first steps, and DFT finished it. No distortion of lower symmetry was looked for, except any that an order of spins or orbitals brings, so the crystal may be unstable against one.", "The hull is built from a list of measured and predicted phases of these elements, in the same method. Most of those were relaxed by a learned potential and then loosely by DFT, which in a few left the potential's cell as it was.", "A label such as O1 counts that element's sites, in the structure's order.", "Our list of phases has no other structure of this formula, so none was compared.", "r²SCAN puts Eu's filled 4f levels too high, which narrows the gap of a compound of divalent Eu or closes it, and its volume can be 5% too small. It also binds trivalent Eu too weakly, by about 0.6 eV for each Eu atom beyond its usual error, in our test against measurement.", "Beside the open 4f shell of trivalent Ce, Eu or Yb, the gap in r²SCAN usually opens at the 4f levels, and was 4 to 8 times too narrow in our tests on five oxides.", "r²SCAN can choose the wrong magnetic order, or give one to a crystal that really has none."], "caution": "Some of these results are doubtful; see the notes after them.", "structure": {"cell": {"a": 11.533, "b": 6.612, "c": 5.262}, "sites": [["Na", "4a", 0, 0, 0], ["Eu", "4c", 0.2222, 0.25, 0.4916], ["Ge", "4c", 0.4064, 0.25, 0.9383], ["O", "4c", 0.0475, 0.25, 0.6837], ["O", "4c", 0.3953, 0.25, 0.2671], ["O", "8d", 0.1677, 0.5454, 0.2889]], "relaxed_in": "r²SCAN", "before_relaxation": {"source": "a calculated one from the Materials Project", "space_group": "Pnma", "cell": {"a": 11.763, "b": 6.669, "c": 5.38}, "sites": [["Na", "4a", 0, 0, 0], ["Eu", "4c", 0.2224, 0.25, 0.4986], ["Ge", "4c", 0.4049, 0.25, 0.9421], ["O", "4c", 0.0446, 0.25, 0.68], ["O", "4c", 0.3935, 0.25, 0.2666], ["O", "8d", 0.169, 0.546, 0.2909]]}}, "values": {"formation_energy_eV_per_atom": -2.411, "energy_above_hull_meV_per_atom": 0, "cohesive_energy_eV_per_atom": 5.05, "band_gap_eV": 0.5, "gap_is_direct": true, "least_direct_gap_eV": 0.5, "density_g_per_cm3": 5.16, "volume_Å3_per_atom": 14.33, "magnetic_order": "ferromagnetic", "kind_of_order_is_decided_in_this_method": true, "net_moment_μB_per_formula_unit": 6.0, "dimensions_of_bonding": 3, "is_polar": false, "nearest_neighbours_Å": {"Ge–O": 1.73, "Eu–O": 2.25, "Na–O": 2.39}, "neighbours": {"Na": "6 O (2 at 2.39, 2 at 2.41 and 2 at 2.48 Å) [NaO₆ octahedron, angles 71 to 109°]", "Eu": "6 O at 2.25 to 2.43 Å [EuO₆ octahedron, angles 68 to 115°]", "Ge": "4 O (1 at 1.73, 1 at 1.75 and 2 at 1.78 Å) [GeO₄ tetrahedron, angles 99 to 116°]", "O1": "1 Ge at 1.75 Å, 1 Eu at 2.25 Å and 2 Na at 2.41 Å", "O2": "1 Ge at 1.73 Å, 1 Eu at 2.32 Å and 2 Na at 2.39 Å", "O3": "1 Ge at 1.78 Å, 2 Eu at 2.31 and 2.43 Å and 1 Na at 2.48 Å"}, "shortest_distances_of_other_pairs_Å": {"Na–Ge": 3.04, "Eu–Ge": 3.17, "Na–Na": 3.31, "Na–Eu": 3.61}, "lowest_mixture_of_other_formulas": [{"formula": "Eu2GeO5", "space_group": "Pnma", "share_of_atoms": 0.571, "formation_energy_eV_per_atom": -2.73, "structure_is_by_analogy": true}, {"formula": "Na2GeO3", "space_group": "Cmc2_1", "share_of_atoms": 0.429, "formation_energy_eV_per_atom": -1.948, "structure_is_from": "the Materials Project"}], "energy_above_that_mixture_meV_per_atom": -16}, "notes_on_the_results": {"notes": ["Through its 6 O, Na shares edges with 2 Na, 2 Eu and 2 Ge, and corners with 4 Eu and 2 Ge. Through its 6 O, Eu shares edges with 2 Na and 1 Ge, and corners with 4 Na, 4 Eu (Eu–O–Eu 129°) and 4 Ge. Through its 4 O, Ge shares edges with 2 Na and 1 Eu, and corners with 2 Na and 4 Eu.", "The formation energy is relative to bcc Na, distorted bcc Eu (antiferromagnetic in r²SCAN), diamond Ge and O₂ molecules.", "The relaxed crystal is itself among the listed phases, one from the Materials Project, and the Materials Project or the COD lists a sample in its space group.", "Its Eu has a moment of about 6 μB, which marks it as trivalent, or nearly so. The real trivalent ion has no moment in its ground state, since its orbital moment, which is left out here, cancels its spin. r²SCAN also puts its one empty majority-spin 4f level at or just above the Fermi level, which closes any real gap or makes it far too narrow.", "The band gap is direct, at Γ. Both edges of the gap belong to the majority spin. The conduction bands are as low at a point near k = (0.35, 0, 0), to within 0.01 eV. Here k is in the reciprocal axes of the conventional cell."]}, "run_times": {"relaxation_and_ground_state": ["The learned potential PET-OMat, first guess at the structure, which DFT may not use (28 atoms): 8 s on 4 vCPUs (Intel Xeon).", "r²SCAN single point (28 atoms, 24 k-points, spin-polarised): 37 s on 4 vCPUs (AMD EPYC).", "r²SCAN single point, 23 runs (spin-polarised): from 18 s (28 atoms, 48 k-points, light settings) to 1.9 min (56 atoms, 64 k-points) on 16 vCPUs (AMD EPYC), summing to 14 min.", "r²SCAN relaxation (28 atoms, 48 k-points, spin-polarised, 6 steps): 32 s on 16 vCPUs (AMD EPYC).", "r²SCAN single point with band energies, 2 runs (28 atoms, 128 k-points, spin-polarised): 33 s (bands at 12 k-points) and 64 s (bands at 84 k-points) on 16 vCPUs (AMD EPYC).", "Together these used 4.4 vCPU-hours."]}}